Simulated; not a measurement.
{"formula": "TbNiSb2", "space_group": "P4/nmm", "property": "phonon-limited electrical resistivity", "method": {"name": "An attempt at harmonic phonons and their coupling to the electrons by linear response in r²SCAN, without spin–orbit coupling", "program": "our DFT code", "known_error": "In our tests, several metals that have been made had an imaginary phonon in PBEsol, and of the 48 that didn't, three had one in r²SCAN."}, "notes": ["The remaining notes are on the crystal's structure and ground state.", "Tb is calculated as trivalent, with its 4f electrons held in the core, so their moment and levels are left out. Its PAW file is pslibrary's, regenerated with an added f projector that was set by agreement with VASP.", "The ground state's values with spin–orbit coupling are our DFT code's without it, plus the changes that VASP finds in r²SCAN, since our DFT code can't add it with our PAW files that hold 4f electrons in the core."], "structure": {"origin_choice": 2, "cell": {"a": 4.337, "c": 9.461}, "sites": [["Tb", "2c", 0.25, 0.25, 0.2389], ["Ni", "2a", 0.75, 0.25, 0], ["Sb", "2b", 0.75, 0.25, 0.5], ["Sb", "2c", 0.25, 0.25, 0.8629]], "relaxed_in": "r²SCAN", "starting_structure": "a calculated one from the Materials Project"}, "values": {"resistivity_300K_microohm_cm": null}, "ground_state": {"method": "r²SCAN", "program": "our DFT code", "energy_above_hull_meV_per_atom": 58, "magnetic_order_without_4f_moments": "none"}, "notes_on_the_results": {"notes": ["No value is given. In r²SCAN it has an imaginary harmonic phonon, of 4.3i meV at q = (0.25, 0.25, 0.5) in the reciprocal axes of the cell that is given. The crystal may distort, or be held by its atoms' own motion, or the functional may be wrong. A mode this small can also come from too few k-points. In that phonon, Ni has 67% of the atoms' mean square displacement and Sb 32%. That displacement is 80% in the plane of a and b and 20% along c. Of the mean square motion between Ni and its nearest neighbours (Sb), 3% is along the bonds and the rest across them."]}, "run_times": {"this_property": ["Our DFT code, r²SCAN single point, 2 runs (8 atoms): 9 s (64 k-points) and 30 s (486 k-points) on 4 vCPUs (Intel Xeon).", "Our DFT code, r²SCAN relaxation (8 atoms, 216 k-points, 4 steps): 16 s on 4 vCPUs (Intel Xeon).", "Our DFT code, r²SCAN relaxation (8 atoms, 486 k-points, 4 steps): 19 s on 16 vCPUs (Intel Xeon).", "Our DFT code, r²SCAN DFPT electron–phonon coupling with its ground state, Boltzmann resistivity and Eliashberg equations, stopped early after an imaginary phonon (8 atoms, 216 k-points, 8-point q-mesh): 79 s on 60 vCPUs (AMD EPYC).", "Together these used 88 vCPU-minutes."]}}